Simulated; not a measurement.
{"formula": "RbK2GdV2O8", "space_group": "P-3m1", "property": "effective masses", "method": {"name": "r²SCAN without spin–orbit coupling or phonons, as the bare bands' conductivity masses, averaged over each edge's carriers at 300 K", "program": "The DFT code and BoltzTraP2 26.3.1", "known_error": "We have no test on magnets or on bands as narrow as its holes', whose masses depend strongly on the functional, and whose real carriers often hop as small polarons."}, "notes": ["A carrier's mass is the harmonic mean over directions.", "The distance to the next band is the least at one k-point, among the states within 0.1 eV of the edge.", "A density-of-states mass is that of one band with both spins which would hold as many carriers.", "Spin–orbit coupling on its heavy atoms can change the masses markedly.", "The moments are held in their order, which a real crystal may have lost at 300 K. Another order, even of nearly the same energy, can halve or double a heavy mass.", "The remaining notes are on the crystal's structure and ground state.", "In a wide-gap oxide of Ti, V, Nb, Ta, Mo or W, the gap in r²SCAN is typically 0 to 15% below the measured edge of absorption, by our tests.", "r²SCAN can choose the wrong magnetic order, or give one to a crystal that really has none."], "caution": "Some of these results are doubtful; see the notes after them.", "structure": {"cell": {"a": 5.979, "c": 7.655}, "sites": [["Rb", "1a", 0, 0, 0], ["K", "2d", "1/3", "2/3", 0.3111], ["Gd", "1b", 0, 0, 0.5], ["V", "2d", "1/3", "2/3", 0.7579], ["O", "2d", "1/3", "2/3", 0.9732], ["O", "6i", 0.1767, 0.8233, 0.6778]], "relaxed_in": "r²SCAN", "starting_structure": "a measured one from the Crystallography Open Database"}, "values": {"electron_mass_mₑ": 1.6, "electron_masses_by_direction_mₑ": {"in the ab plane": 1.3, "along c": 3.5}, "electron_density_of_states_mass_mₑ": 1.6, "effective_density_of_conduction_states_at_300_K_per_cm3": 5.1e+19, "conduction_bottom_at": "Γ", "distance_to_the_next_conduction_band_of_its_spin_eV": 0.0, "distance_to_the_conduction_bottom_of_the_other_spin_eV": 0.12, "hole_mass_mₑ": 5.0, "hole_masses_by_direction_mₑ": {"in the ab plane": 5.4, "along c": 4.4}, "hole_density_of_states_mass_mₑ": 12, "effective_density_of_valence_states_at_300_K_per_cm3": 1e+21, "valence_top_at": "M", "distance_to_the_next_valence_band_of_its_spin_eV": 0.0, "distance_to_the_valence_top_of_the_other_spin_eV": 0.0}, "ground_state": {"method": "r²SCAN", "program": "dft", "energy_above_hull_meV_per_atom": 2, "magnetic_order": "ferromagnetic", "kind_of_order_is_decided_in_this_method": false}, "notes_on_the_results": {"notes": ["Two bands of one spin meet at the conduction bottom.", "The remaining notes are on the crystal's structure and ground state.", "The magnetic order is undecided, since the lowest states are too close to rank with confidence.", "The gap depends on the order: in r²SCAN and on the same k-points, another state, with opposed spins and no net moment, has a gap that is 0.05 eV wider."]}, "run_times": {"this_property": ["r²SCAN single point with band energies, 5 runs (14 atoms, 288 k-points, spin-polarised): from 17 s (bands at 38 k-points) to 29 s (bands at 320 k-points) on 16 vCPUs (AMD EPYC), summing to 2.1 min.", "BoltzTraP2, band interpolation and Boltzmann transport (14 atoms, 18 bands, 491 irreducible k-points): 13 s on 4 vCPUs (AMD EPYC).", "Together these used 34 vCPU-minutes."]}}